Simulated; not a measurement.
{"formula": "MgRu2O8", "space_group": "P1", "property": "dielectric response", "method": {"name": "PBEsol+U (U = 3.5 eV on Ru) perturbation theory, at 0 K, in its magnetic order", "program": "dft", "known_error": "In our tests of PBEsol on magnetic insulators, nearly all with a U, the electronic permittivity was typically 17% above the measured one (17 crystals, whose mean errors ran from 5 to 40%), and the static one typically 15% off, mostly too high, and at worst by about 43% (19, many measured at room temperature), but no tested crystal had a moment on a 4d or 5d metal."}, "notes": ["The remaining notes are on the crystal's structure and ground state.", "Without a U, the gap in r²SCAN+rVV10 of a compound with moments on an open d shell can be several times too narrow.", "r²SCAN+rVV10 can choose the wrong magnetic order, or give one to a crystal that really has none."], "caution": "Some of these results are doubtful; see the notes after them.", "values": {"static_permittivity": null, "electronic_permittivity": null, "ionic_permittivity": null, "refractive_index": null, "principal_refractive_indices": null, "birefringence": null, "reflectance_below_the_gap": null, "electronic_polarisability_Å3_per_formula_unit": null, "static_permittivity_tensor": null, "electronic_permittivity_tensor": null, "born_charges_e": null, "infrared_active_frequencies_cm-1": null, "permittivity_that_each_adds": null, "other_optical_frequencies_cm-1": null, "highest_polar_longitudinal_frequency_cm-1": null}, "structure": {"cell": {"a": 5.471, "b": 5.574, "c": 6.873, "alpha": 70.9, "beta": 72.42, "gamma": 67.31}, "sites": [["Mg", "1a", 0, 0, 0], ["Ru", "1a", 0.3112, 0.2655, 0.4913], ["Ru", "1a", 0.6865, 0.6615, 0.0789], ["O", "1a", 0.0498, 0.2632, 0.7068], ["O", "1a", 0.2395, 0.1875, 0.3024], ["O", "1a", 0.3554, 0.5736, 0.4053], ["O", "1a", 0.3842, 0.8596, -0.0062], ["O", "1a", 0.5913, 1.0347, 0.5695], ["O", "1a", 0.7882, 0.7722, 0.2443], ["O", "1a", 0.773, 0.314, 0.1177], ["O", "1a", 0.9264, 0.7649, 0.8604]], "relaxed_in": "r²SCAN+rVV10", "starting_structure": "a calculated one from the Materials Project"}, "ground_state": {"method": "r²SCAN+rVV10", "program": "dft", "energy_above_hull_meV_per_atom": 245, "magnetic_order": "ferromagnetic", "kind_of_order_is_decided_in_this_method": false}, "notes_on_the_results": {"notes": ["In r²SCAN+rVV10 the gap is under 0.3 eV, so the crystal was relaxed again in PBEsol+U, with a U of 3.5 eV on Ru. These results are for that crystal, and the structure that is given is the one from which it began. The new cell is 11.5% larger, and its gap on the k-mesh is 0.15 eV.", "The numbers that follow are only as calculated, and are too unsure to count as results. In PBEsol+U the least direct gap is only 0.15 eV, under our limit of 0.3 eV, below which the response to a field may not be converged.", "The k-mesh may be coarse for the vibrations. It wasn't refined further, since a small error in their forces would change the static permittivity by under 4%.", "Electronic permittivity ε∞, with the ions held: principal values of 6.74, 8.94 and 18.65, with a mean of 11.44. Well below the gap and above the vibrations, the mean gives a refractive index of 3.383, and the birefringence is 1.722. The least direct gap is only 0.15 eV in PBEsol+U, whose gaps are usually too narrow, so the electronic permittivity and the figures that follow from it may be too large. In our tests r²SCAN's ε∞ was 7% above measurement in GaAs, but 29% in Cu₂O, whose band edge has d states.", "Born charges in e, as means over directions, with their range over an element's sites: Mg +1.97, Ru +1.68 to +2.63, O −1.71 to +0.56.", "Static permittivity, with the ions free and the cell held: principal values of 7.98, 11.6 and 24.9, with a mean of 14.8. Of the 3.37 that the ions add to the mean permittivity, 0.66 comes from the vibration at 130 cm⁻¹ (kinetic energy 57% O, 32% Ru and 11% Mg) and 0.42 from that at 800 cm⁻¹ (95% O). The lowest vibration that adds 0.1 or more is at 46 cm⁻¹ (53% Ru and 41% O), and adds 0.26. The polar vibrations' mean frequency, weighted by what each adds and taken over inverse squares, is 119 cm⁻¹.", "Optical vibrations at Γ, without the longitudinal shift, run from 46 to 954 cm⁻¹, and number 30. The lowest optical vibration's kinetic energy is 53% Ru and 41% O, and the highest one's 82% O and 18% Ru. With the field that a long polar wave brings, the highest frequency in any direction is 955 cm⁻¹.", "The remaining notes are on the crystal's structure and ground state.", "The crystal's relaxation moved far from the starting structure.", "The crystal's strongest bonds, judged by their lengths, formed layers before its relaxation, and now form a three-dimensional network.", "Started from a learned potential's guess instead, DFT relaxes the crystal into another form, with space group P1 and 13.56 Å³ per atom, which is 43 meV per atom lower.", "Another structure of this formula, one from the Materials Project in space group C2/m, lies 84 meV per atom below the crystal.", "The ground state leaves out spin–orbit coupling, which is strong on Ru, and can change or remove the moments, and with them the order and any gap."]}, "run_times": {"this_property": ["PBEsol+U single point, 7 runs (11 atoms, spin-polarised): from 16 s to 22 s (both of those: 60 k-points) on 4 vCPUs (AMD EPYC), summing to 2.2 min.", "PBEsol+U single point, 2 runs (11 atoms, spin-polarised): 27 s (256 k-points) and 28 s (224 k-points) on 16 vCPUs (AMD EPYC).", "PBEsol+U search for the lowest filling of the orbitals, 2 runs (11 atoms, spin-polarised, light settings): 9 s (12 k-points) and 87 s (18 k-points) on 4 vCPUs (AMD EPYC).", "PBEsol+U relaxation, 2 runs (11 atoms, spin-polarised): 22 s (112 k-points, 2 steps) and 54 s (120 k-points, 12 steps) on 16 vCPUs (AMD EPYC).", "PBEsol+U single point with band energies, 2 runs (11 atoms, 224 k-points, spin-polarised): 31 s (bands at 62 k-points) and 41 s (bands at 335 k-points) on 16 vCPUs (AMD EPYC).", "PBEsol+U DFPT Γ-point phonons, permittivity and Born charges with their ground state (11 atoms, 224 k-points, 256-point k-mesh for the field's response in a reduced basis, 1,344-point k-mesh for the sum of the electric susceptibility, spin-polarised): 52 min on 16 vCPUs (AMD EPYC).", "Together these used 15 vCPU-hours."]}}